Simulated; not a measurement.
{"formula": "Ba2CdPuS5", "space_group": "Cmc2_1", "property": "Bader charges", "method": {"name": "r²SCAN+rVV10, with Bader's analysis of the density", "program": "our DFT code", "known_error": "In our tests on over 100 crystals, our DFT code's and VASP's mean charges of an element differed by 0.01 e in the median, and by about 0.3 e at most, in perchlorates, where our DFT code's match a calculation with all the electrons."}, "notes": ["Sites are numbered by element in the order of the structure's list, and are given only where an element's atoms differ by 0.05 e or more.", "A Bader charge is not an oxidation state: in a salt it's usually smaller, and in an alloy it also counts how the atoms share the space.", "Our own script averages the atoms' charges, and gives any maximum of the density on a bond between two like atoms of a non-metal or metalloid to those atoms.", "The values leave out spin–orbit coupling.", "The remaining notes are on the crystal's structure and ground state.", "A partly filled 5f shell has several states in r²SCAN, and a calculation can end in one that is up to 0.1 eV per atom above the lowest, with another gap and another ranking of the magnetic orders.", "r²SCAN puts the filled 5f levels of plutonium too high and the empty ones too low, so the real gap may be much wider than r²SCAN's.", "With spin–orbit coupling a gap in r²SCAN+rVV10 is usually too narrow, so it needn't be nearer the real one than the gap without.", "r²SCAN+rVV10 can choose the wrong magnetic order, or give one to a crystal that really has none."], "caution": "The crystal's structure or ground state is in some doubt; see the notes after the results.", "values": {"mean_charges_e": {"Ba": 1.49, "Cd": 0.86, "Pu": 1.95, "S": -1.16}, "charges_of_unlike_sites_e": {"S1": -1.0, "S2": -1.18, "S3": -1.18, "S4": -1.23, "S5": -1.19}, "mean_basin_volumes_Å3": {"Ba": 26.2, "Cd": 19.4, "Pu": 19.1, "S": 29.6}}, "structure": {"cell": {"a": 4.188, "b": 17.796, "c": 12.817}, "sites": [["Ba", "4a", 0, 0.1092, 0], ["Ba", "4a", 0, 0.1283, 0.3767], ["Cd", "4a", 0, 0.4556, 0.2368], ["Pu", "4a", 0, 0.2078, 0.672], ["S", "4a", 0, 0.0578, 0.6297], ["S", "4a", 0, 0.2859, 0.036], ["S", "4a", 0, 0.3069, 0.3104], ["S", "4a", 0, 0.3551, 0.6848], ["S", "4a", 0, 0.4957, 0.915]], "relaxed_in": "r²SCAN+rVV10", "starting_structure": "a calculated one from the Alexandria database"}, "ground_state": {"method": "r²SCAN+rVV10", "program": "our DFT code", "energy_above_hull_meV_per_atom": 3, "magnetic_order": "ferromagnetic"}, "notes_on_the_results": {"notes": ["The remaining notes are on the crystal's structure and ground state.", "The ground state's moments on plutonium are the spins alone, without the orbital moments that spin–orbit coupling brings. The real moments on plutonium, and their order, may be quite different, or they may vanish."]}, "run_times": {"this_property": ["Our DFT code, r²SCAN+rVV10 single point with Bader charges (18 atoms, 120 k-points, spin-polarised): 2.5 min on 16 vCPUs (Intel Xeon)."]}}